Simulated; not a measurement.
{"formula": "Sr2AgZnF8", "space_group": "P-1", "property": "dielectric response", "method": {"name": "r²SCAN finite displacements for the vibrations and the Born charges, by forces and Berry phases, and HSE06 perturbation theory for the electronic permittivity, at 0 K, in its magnetic order", "program": "dft", "known_error": "In our tests of this method on magnetic insulators in which HSE06 gave a value, most of them with a U, the electronic permittivity was typically 5% from the measured one (12 crystals, whose mean errors reached 10%), and the static one typically 7% (15, many measured at room temperature, whose mean errors reached 21%), but no tested crystal had a moment on a 4d or 5d metal."}, "notes": ["Perturbation theory here doesn't take r²SCAN with spin, so the electronic permittivity is HSE06's, on the same structure.", "The indices and the reflectance, at normal incidence, hold well below the gap and above the vibrations, and the polarisability is by Clausius and Mossotti's relation. A single permittivity is a mean over directions, and the single index and the reflectance follow from the mean electronic permittivity. The principal indices are listed lowest first, and the birefringence is their spread.", "Tensors have x along a and y in the plane of a and b, and a Born tensor is that of the atom at its site's listed position, with a row for each direction of the field. An element's sites are numbered in the structure's order.", "The listed frequencies are harmonic, at Γ and transverse, with each degenerate set given once, and a negative one is imaginary. Stability away from Γ wasn't calculated.", "The remaining notes are on the crystal's structure and ground state.", "r²SCAN can choose the wrong magnetic order, or give one to a crystal that really has none."], "caution": "Some of these results are doubtful; see the notes after them.", "structure": {"cell": {"a": 4.097, "b": 5.474, "c": 8.124, "alpha": 82.49, "beta": 88.67, "gamma": 82.14}, "sites": [["Ag", "1a", 0, 0, 0], ["Sr", "2i", 0.4995, 0.4957, 0.2561], ["Zn", "1b", 0, 0, 0.5], ["F", "2i", 0.0534, 0.2351, 0.3015], ["F", "2i", 0.0553, 0.2362, 0.7769], ["F", "2i", 0.4086, 0.7732, 0.4719], ["F", "2i", 0.4328, 0.7561, 0.9762]], "relaxed_in": "r²SCAN", "starting_structure": "a calculated one from the Alexandria database"}, "values": {"static_permittivity": null, "electronic_permittivity": 2.33, "ionic_permittivity": null, "refractive_index": 1.53, "principal_refractive_indices": [1.453, 1.545, 1.582], "birefringence": 0.129, "reflectance_below_the_gap": 0.044, "electronic_polarisability_Å3_per_formula_unit": 13.2, "static_permittivity_tensor": null, "electronic_permittivity_tensor": [[2.31, -0.14, -0.06], [-0.14, 2.34, -0.13], [-0.06, -0.13, 2.35]], "born_charges_e": [{"site": "Ag", "mean": 1.98, "tensor": [[2.04, -0.44, -0.15], [-0.52, 1.92, -0.37], [-0.17, -0.39, 1.98]]}, {"site": "Sr", "mean": 2.5, "tensor": [[2.4, -0.14, 0.01], [0.01, 2.67, -0.03], [-0.01, -0.18, 2.44]]}, {"site": "Zn", "mean": 2.2, "tensor": [[2.12, -0.25, -0.24], [-0.31, 2.05, -0.34], [-0.19, -0.12, 2.43]]}, {"site": "F1", "mean": -1.17, "tensor": [[-1.18, -0.08, 0.09], [-0.05, -1.13, 0.19], [0.07, 0.26, -1.2]]}, {"site": "F2", "mean": -1.13, "tensor": [[-1.02, -0.12, 0.04], [-0.1, -1.08, 0.32], [0.09, 0.36, -1.27]]}, {"site": "F3", "mean": -1.18, "tensor": [[-1.1, 0.24, 0.05], [0.21, -1.19, 0], [0.02, -0.09, -1.25]]}, {"site": "F4", "mean": -1.12, "tensor": [[-1.19, 0.45, 0.01], [0.35, -1.26, -0.13], [0, -0.1, -0.92]]}], "infrared_active_frequencies_cm-1": [-51, 86, 102, 119, 129, 141, 158, 169, 203, 248, 259, 274, 279, 314, 370, 402, 416, 442], "permittivity_that_each_adds": null, "other_optical_frequencies_cm-1": [75, 100, 148, 160, 173, 194, 219, 243, 262, 270, 294, 300, 331, 424, 446], "highest_polar_longitudinal_frequency_cm-1": 500}, "ground_state": {"method": "r²SCAN", "program": "dft", "energy_above_hull_meV_per_atom": 61, "magnetic_order": "ferromagnetic", "kind_of_order_is_decided_in_this_method": false}, "notes_on_the_results": {"notes": ["The static permittivity is too unsure to count as a result. A vibration at Γ is imaginary, at 51i cm⁻¹, so in r²SCAN the crystal would distort, unless zero-point motion or heat holds it. The ions' response holds only at a minimum. Moving the atoms along the vibration at 51i cm⁻¹ would lower the space group to P1. From the electrons and the real vibrations alone, the static permittivity would be principal values of 6.26, 6.44 and 7.22, with a mean of 6.64. That leaves out a polar vibration that came out imaginary or at zero, so a real crystal's value may be far higher for a field along that vibration's dipole.", "The lowest optical vibration's kinetic energy is 67% Zn and 22% F, and the highest one's 99% F.", "By site, the lowest vibration's kinetic energy is 67% Zn and 13% F2.", "Where the gap without exact exchange is narrow or closed, as it is here, HSE06's electronic permittivity can be far off.", "The structure's symmetry forbids piezoelectricity.", "For comparison, the crystal was relaxed again and calculated wholly in PBEsol, with a U of 5 eV on Ag. Its volume there is 0.4% smaller. Its gap on the k-mesh is then 1.55 eV. That gives a mean electronic permittivity of 2.62 and no firm static one, with the lowest vibration at 48i cm⁻¹. That relaxation, and any run in PBEsol with phonons or Berry phases, count in this record's times, but not in its values.", "The remaining notes are on the crystal's structure and ground state.", "The magnetic order is undecided, since the lowest states are too close to rank with confidence.", "The gap depends on the order: in r²SCAN and on the same k-points, another state, with opposed spins and no net moment, has a gap that is 0.08 eV wider.", "Without a U, the gap in r²SCAN of a compound with moments on an open d shell can be several times too narrow."]}, "run_times": {"this_property": ["r²SCAN finite-difference Γ-point phonons with their ground state (12 atoms, 100 k-points, spin-polarised): 3.9 min on 16 vCPUs (Intel Xeon).", "r²SCAN single point with Berry-phase polarisation, 37 runs (12 atoms, 168 k-points, spin-polarised): 17 to 81 s each on 16 vCPUs (Intel Xeon), summing to 16 min.", "HSE06 single point (12 atoms, 30 k-points, spin-polarised): 34 s on 16 vCPUs (Intel Xeon).", "HSE06 DFPT permittivity and Born charges with their ground state (12 atoms, 30 k-points, further k-points of its own for the field's response, spin-polarised): 5.3 min on 16 vCPUs (Intel Xeon).", "PBEsol+U single point, 4 runs (12 atoms, spin-polarised): from 9 s (30 k-points, light settings) to 19 s (60 k-points) on 4 vCPUs, summing to 50 s.", "PBEsol+U single point (12 atoms, 216 k-points, spin-polarised): 10 s on 16 vCPUs (AMD EPYC).", "PBEsol+U search for the lowest filling of the orbitals, 2 runs (12 atoms, 18 k-points, spin-polarised, light settings): 9 to 11 s each on 4 vCPUs (Intel Xeon).", "PBEsol+U relaxation (12 atoms, 60 k-points, spin-polarised, 5 steps): 7 s on 16 vCPUs (AMD EPYC).", "PBEsol+U single point with band energies, 3 runs (12 atoms, 216 k-points, spin-polarised): from 14 s (bands at 195 k-points) to 14 s (bands at 15 k-points) on 16 vCPUs, summing to 42 s.", "PBEsol+U DFPT Γ-point phonons, permittivity and Born charges with their ground state (12 atoms, 100 k-points, further k-points of its own for the field's response, spin-polarised): 2.4 min on 16 vCPUs (Intel Xeon).", "Together these used 8.0 vCPU-hours."]}}